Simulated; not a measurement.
{"formula": "CuGaTeS", "space_group": "Cc", "property": "surface energy and band edges", "of": {"face": "(0 1 0)", "termination": "Cu, with TeS at 0.24 Å beneath it as cut"}, "method": {"name": "r²SCAN on a slab, with HSE06 for the band edges that are marked so", "program": "dft", "known_error": "In our tests on ten faces, ionisation energies were on average 0.4 eV off in HSE06 and 0.8 in r²SCAN, and up to 1.1 and 1.7 too low (MgO), and seven faces' affinities 0.3 and 0.4 eV off on average, and up to 0.9 and 1.2; the surface energy is untested."}, "notes": ["The cut breaks 4.4 Cu–S (2.29 Å) and 4.4 Ga–Te (2.61 Å) bonds per nm², for the two new faces together.", "The slab is bare and stoichiometric. A learned potential (PET-OMat) chose its cut and starting positions, from which r²SCAN relaxed it, with its middle held. A reconstruction may have been missed.", "The values leave out spin–orbit coupling.", "The remaining notes are on the crystal's structure and ground state.", "r²SCAN puts Cu's and Ag's filled d levels too high, so such a compound's gap is typically 0.6 to 1.1 eV too narrow, and can close."], "structure": {"cell": {"a": 8.021, "b": 8.025, "c": 6.854, "beta": 124.91}, "sites": [["Cu", "4a", 0, 0.1517, 0], ["Ga", "4a", 0.0433, 0.3916, 0.4996], ["Te", "4a", 0.1456, 0.1189, 0.7502], ["S", "4a", 0.1524, 0.3752, 0.2495]], "relaxed_in": "r²SCAN", "starting_structure": "a calculated one from the Open Quantum Materials Database", "slab": {"atoms": 40, "thickness_A": 20.1, "surface_cell": {"a": 6.85, "b": 6.96, "gamma": 109.0}}}, "values": {"surface_energy_J_per_m2": 0.42, "ionisation_energy_eV": 5.05, "electron_affinity_eV": 4.12, "ionisation_energy_hse06_eV": 5.56, "electron_affinity_hse06_eV": 3.93, "gap_at_face_eV": 0.92, "tensile_surface_stress_averaged_over_directions_N_per_m": 0.3, "outer_atoms_move_out_from_slab_middle_A": {"Cu": -0.73}}, "ground_state": {"method": "r²SCAN", "program": "dft", "energy_above_hull_meV_per_atom": 40, "magnetic_order": "none"}, "notes_on_the_results": {"notes": ["Another cut of this face gives 0.39 J/m²."]}, "run_times": {"this_property": ["The learned potential PET-OMat, first guess at the structure, which DFT may not use (8 atoms): 10 s on 4 vCPUs (Intel Xeon).", "The learned potential PET-OMat, screening and relaxations of candidate slabs, 3 runs (at most 128 atoms): from 64 s (1 face) to 2.9 min (13 faces) on 16 vCPUs, summing to 5.3 min.", "r²SCAN relaxation in a fixed cell, 2 runs (16 k-points, cell with vacuum, 5 steps): 42 s (24 atoms) and 78 s (40 atoms) on 16 vCPUs (AMD EPYC).", "r²SCAN relaxation in a fixed cell (24 atoms, 16 k-points, cell with vacuum, 5 steps): 4 s on one H100 GPU.", "r²SCAN single point (24 atoms, 25 k-points, cell with vacuum): 53 s on 16 vCPUs (AMD EPYC).", "r²SCAN single point, 8 runs: from 24 s (8 atoms, 175 k-points) to 2.9 min (32 atoms, 25 k-points, cell with vacuum) on 4 vCPUs, summing to 11 min.", "r²SCAN single point with band energies (40 atoms, 25 k-points, bands at 20 k-points, cell with vacuum): 96 s on 16 vCPUs (AMD EPYC).", "r²SCAN single point with band energies (8 atoms, 5×5×5 k-mesh, bands at 1 k-point): 17 s on 4 vCPUs (Intel Xeon 6975P-C).", "HSE06 single point with band energies (8 atoms, 80 k-points, bands at 4 k-points): 49 s on 16 vCPUs (AMD EPYC).", "r²SCAN single point with band energies (8 atoms, 80 k-points, bands at 1 k-point): 12 s on 4 vCPUs (AMD EPYC).", "r²SCAN single point with band energies, 3 runs (25 k-points, cell with vacuum): from 58 s (32 atoms, bands at 29 k-points) to 76 s (40 atoms, bands at 20 k-points) on 16 vCPUs (AMD EPYC), summing to 3.2 min.", "r²SCAN single point, 4 runs (24 atoms, 9 k-points, cell with vacuum): 21 to 29 s each on 4 vCPUs (AMD EPYC), summing to 1.7 min.", "r²SCAN single point, 5 runs (25 k-points, cell with vacuum): from 20 s (24 atoms) to 45 s (40 atoms) on 16 vCPUs (AMD EPYC), summing to 2.6 min.", "HSE06 single point, 4 runs (24 atoms, 9 k-points, cell with vacuum): 56 to 91 s each on 16 vCPUs (AMD EPYC), summing to 4.7 min.", "r²SCAN relaxation in a fixed cell, 5 runs (16 k-points, cell with vacuum): from 31 s (24 atoms, 5 steps) to 52 s (32 atoms, 6 steps) on 16 vCPUs (AMD EPYC), summing to 3.5 min.", "Together these used 7.4 vCPU-hours and 4 s of an H100.", "These runs were for 5 cuts of its faces together."]}}